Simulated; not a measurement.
{"fragment": "CH3NHCH2C", "formula": "C3H6N", "face": "Ni(111)", "about": "Part of a network of reactions for the thermal atomic layer deposition of Ni on itself. The slab was cut from the crystal at rev-vdW-DF2's lattice (a = 3.497 Å), and is 6.1 Å thick, with its lowest 50% of atoms held. It's a magnet in rev-vdW-DF2, with up to 0.7 μB on an atom, and the learned potentials that proposed its structures take no spin. In rev-vdW-DF2's tests of this slab with Cl, CO and an adatom, a finer k-mesh than the energies' moved an energy of adsorption by up to 0.01 eV (0.8%), a wider cell (where the site was the same) by 0.007 eV (0.4%), and more held layers by 0.01 eV (0.6%), where the percentages are of those energies' mean size. r²SCAN+rVV10 makes the clean slab a stronger magnet than rev-vdW-DF2 does (0.81 μB an atom against 0.65), and can stand apart on it: counted from CH₄ and H₂, it puts a C atom 0.48 eV higher, against at most 0.13 on the pure metals without spin.", "method": "Plane-wave PAW DFT. rev-vdW-DF2 made the structures and vibrations, from starts that learned potentials proposed, and r²SCAN+rVV10, optB88-vdW and RPBE are single points on those structures. optB88-vdW is close kin to rev-vdW-DF2, so their agreement shows little, and RPBE has no dispersion, so it binds large fragments too weakly. A star marks what is adsorbed. Each fragment is alone in its cell on a clean face, where a film that grows is crowded and rough. Energies are electronic, with no zero-point energy unless they say so. The slab is Ni64, with its lowest 32 atoms held, in a cell of 0.85 nm² by 22.5 Å, with a dipole correction. Its k-mesh is 2×2 shifted for structures and 3×3 shifted for energies, which are extrapolated from a Gaussian smearing of 0.2 eV. Each energy had a search for lower electronic states. rev-vdW-DF2's also tested for a magnet, and the other methods have spin only where it found one. Free molecules and solids were relaxed in rev-vdW-DF2 too, in cells and meshes of their own, and each method has one cutoff for them and the slab. Atoms count as bonded within 1.22 times the sum of their covalent radii plus 0.1 Å, and hollows of different stacking aren't told apart. Wavenumbers are with the slab held still, so by the reduced mass the stretch of a bond to one of its atoms is too low, by up to about half where that atom is much the lighter.", "search": "The learned potential PET-MAD relaxed 112 starts, which were made by docking it at random sites. It then tried 64 changes to the lowest. Another learned potential relaxed 144 more starts. DFT relaxed 4 of the proposed structures.", "known_errors": ["Against 9 binding energies of H, O and small molecules on Ru, Rh and Ir, derived from measurements, the mean absolute error was 0.33 eV (29% of the mean size) in rev-vdW-DF2, 0.49 (43%) in r²SCAN+rVV10, 0.33 (29%) in optB88-vdW and 0.29 (25%) in RPBE. In rev-vdW-DF2, all of them were too strong. RPBE's error is mostly that of NH₃ and two alkanes, which it binds too weakly or not at all. In rev-vdW-DF2, 7 differences between them of over 0.2 eV (0.61 on average) were 25% off, and 100% had the right sign. So rev-vdW-DF2 missed our pass mark (0.2 eV and 25%, with differences under 50% off and 85% right in sign). Trends between faces are barely tested. No measured case had a halogen, a precursor or a large ligand, or was on Mo or a compound.", "A random 75 early fragments were searched again, about three times as hard and from another seed. In rev-vdW-DF2 that found a state over 0.1 eV lower (3% of a mean formation energy) in 6 of them, by at most 0.8 eV. The larger ones among them had had about 50 to 65 starts on PET-MAD, where later ones have 112."], "first_starts_that_became_something_else_on_PET-MAD": {"CH3NHCHC* + H*": 8, "CH3NHCHCH*": 1}, "formation_energy_eV": {"reaction": "3 CH4(g) + NH3(g) → CH3NHCH2C* + 4.5 H2(g)", "rev-vdW-DF2": 2.52, "r²SCAN+rVV10": 2.93, "optB88-vdW": 2.5, "RPBE": 4.06, "range": "1.56 eV, 52% of their mean size (0.43 eV without RPBE)", "signs": "agree"}, "in_rev-vdW-DF2": {"bonded": "C to 3 Ni; N to 1 Ni", "bonds_to_the_slab_Å": {"C1–Ni(s)": [1.83, 1.84, 1.87], "N5–Ni(s)": [2.08]}, "own_bonds_Å": {"C1–C2": 1.5, "C2–N5": 1.51, "N5–C7": 1.48}, "bader_charge_e": -0.29, "bader_charges_e": {"C1": -0.45, "C2": 0.3, "N5": -0.93, "C7": 0.3}, "work_function_eV": {"clean": 5.33, "with_it": 4.07}, "d_band_centre_of_the_bonded_atoms_when_clean_eV": -1.46, "moment_of_the_cell_μB": {"clean": 41.45, "with_it": 39.65}, "largest_move_of_a_slab_atom_Å": 0.22, "wavenumbers_cm-1": "69 128 141 212 249 311 353 457 492 562 832 876 962 1036 1072 1085 1125 1218 1272 1384 1394 1408 1436 1442 2898 2914 2957 2999 3030 3317", "poses_and_their_eV_above_it_on_the_structures_mesh": [["C to 3 Ni; N to 1 Ni", 0.0], ["C to 3 Ni", 0.2]], "structure_Å": "C1 0.00 0.00 1.18; C2 0.09 0.72 2.49; H3 -0.64 0.33 3.23; H4 1.09 0.61 2.93; N5 -0.15 2.18 2.24; H6 -1.16 2.36 2.36; C7 0.59 3.05 3.18; H8 1.67 2.95 2.98; H9 0.30 4.10 2.99; H10 0.39 2.79 4.23; Ni(s) 0.00 -1.59 0.20; Ni(s) -1.30 0.48 -0.02; Ni(s) 1.30 0.49 -0.03; Ni(s) 0.00 2.63 0.21"}, "run_times": ["a search for a fragment's poses with the learned potential PET-MAD (74 atoms): 363 s on 16 vCPUs (AMD EPYC).", "relaxations with a learned potential, and not DFT (74 atoms): 23 s on one shared H100.", "rev-vdW-DF2 relaxation of a slab, 5 runs (64 to 74 atoms): 78 to 1,357 s each on 16 vCPUs (AMD EPYC, Intel Xeon).", "rev-vdW-DF2 single point on a slab, with a search for lower electronic states, 3 runs (64 to 74 atoms): 145 to 203 s each on 16 vCPUs (AMD EPYC, Intel Xeon).", "r²SCAN+rVV10 single point on a slab, with a search for lower electronic states, 2 runs (64 to 74 atoms): 550 to 719 s each on 16 vCPUs (Intel Xeon).", "optB88-vdW single point on a slab, with a search for lower electronic states, 2 runs (64 to 74 atoms): 158 to 349 s each on 16 vCPUs (AMD EPYC, Intel Xeon).", "RPBE single point on a slab, with a search for lower electronic states, 2 runs (64 to 74 atoms): 175 to 316 s each on 16 vCPUs (Intel Xeon).", "rev-vdW-DF2 force constants of an adsorbate by finite differences in the DFT code, 2 runs (74 atoms): 573 to 1,152 s each on 16 vCPUs (AMD EPYC, Intel Xeon)."]}